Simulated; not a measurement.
{"formula": "BaLa3S4", "space_group": "P6_3/mmc", "property": "band gap", "method": {"name": "HSE06, without phonons or spin–orbit coupling", "program": "dft", "known_error": "In our tests HSE06 closed several narrow gaps, of up to 0.3 eV, and an optical one of 0.75 eV. A zero can also be false where the real crystal has a lower symmetry."}, "notes": ["The calculation keeps the crystal's symmetry, so it could miss a gap that needs orbitals or charges to order, or atoms to pair."], "values": {"band_gap_eV": 0.0}, "structure": {"cell": {"a": 4.194, "c": 28.05}, "sites": [["Ba", "2c", "1/3", "2/3", 0.25], ["La", "2a", 0, 0, 0], ["La", "4f", "1/3", "2/3", 0.6184], ["S", "4e", 0, 0, 0.1786], ["S", "4f", "1/3", "2/3", 0.0597]], "relaxed_in": "r²SCAN+rVV10", "starting_structure": "a calculated one from the Alexandria database"}, "ground_state": {"method": "r²SCAN+rVV10", "program": "dft", "energy_above_hull_meV_per_atom": 26, "band_gap_eV": 0.0, "magnetic_order": "none"}, "run_times": {"this_property": ["HSE06 single point with band energies (16 atoms, 49 k-points, bands at 10 k-points): 2.9 min on 16 vCPUs (AMD EPYC 9R45)."]}}